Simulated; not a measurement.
{"formula": "ZrFe6Al6", "space_group": "Immm", "property": "relaxed structure and formation energy", "method": {"name": "r²SCAN", "program": "dft", "known_error": "On magnetic metals in our tests, it missed measured formation enthalpies by 0.08 eV per atom and volumes by 2% on average. Its competing phases and elements may have used any of our builds. Put on one zero, their energies agreed within 0.13 meV per atom in nine of ten, but about one magnetic run in fifty ended in another state."}, "notes": ["A learned potential took the relaxation's first steps, and DFT finished it. No distortion of lower symmetry was looked for, except any that an order of spins or orbitals brings, so the crystal may be unstable against one.", "The hull is built from a list of measured and predicted phases of these elements, in the same method. Most of those were relaxed by a learned potential and then loosely by DFT, which in a few left the potential's cell as it was.", "In our tests the cohesive energies of 22 transition metals missed by 0.4 eV per atom on average, and a compound carries its elements' errors in proportion.", "The states at the Fermi level are averaged over about 0.1 eV.", "A label such as Fe1 counts that element's sites, in the structure's order.", "The formation energy is relative to ω-Zr (lower in r²SCAN than its usual form), ferromagnetic bcc Fe and fcc Al.", "Our list of phases has no other structure of this formula, so none was compared.", "The relaxed crystal is itself among the listed phases, one from the Materials Project.", "r²SCAN puts the magnetic metals Cr, Fe and Co too low in energy beside many of their compounds, so one that has been made can seem unstable, most of all where that element is among its competing phases. In our tests, the formation energies of CoSb, Co₂P, Zr₂Co, HfCo₂, FeGe, FeSi and Cr₃Si lay about 0.1 to 0.2 eV per atom above measured ones, but those of Pt's alloys with Cr or Fe (CrPt₃, FePt, FePt₃ and Fe₃Pt) lay about as far below.", "r²SCAN can give a metal moments that are too large, or that the real one lacks, and can choose the wrong order."], "structure": {"cell": {"a": 4.925, "b": 8.499, "c": 8.518}, "sites": [["Zr", "2a", 0, 0, 0], ["Fe", "4h", 0, 0.2604, 0.5], ["Fe", "8k", 0.25, 0.25, 0.25], ["Al", "4g", 0, 0.3351, 0], ["Al", "4i", 0, 0, 0.3442], ["Al", "4j", 0.5, 0, 0.1866]], "relaxed_in": "r²SCAN", "before_relaxation": {"source": "a calculated one from the Materials Project", "space_group": "Immm", "cell": {"a": 4.923, "b": 8.492, "c": 8.511}, "sites": [["Zr", "2a", 0, 0, 0], ["Fe", "4h", 0, 0.2602, 0.5], ["Fe", "8k", 0.25, 0.25, 0.25], ["Al", "4g", 0, 0.3352, 0], ["Al", "4i", 0, 0, 0.3442], ["Al", "4j", 0.5, 0, 0.1862]]}}, "values": {"formation_energy_eV_per_atom": -0.347, "energy_above_hull_meV_per_atom": 0, "cohesive_energy_eV_per_atom": 4.6, "band_gap_eV": 0.0, "states_at_fermi_level_per_eV_per_atom": 0.45, "unenhanced_sommerfeld_coefficient_mJ_per_K2_per_mol_of_atoms": 1.06, "density_g_per_cm3": 5.48, "volume_Å3_per_atom": 13.71, "magnetic_order": "ferromagnetic", "kind_of_order_is_decided_in_this_method": true, "net_moment_μB_per_formula_unit": 12.01, "dimensions_of_bonding": 3, "is_polar": false, "nearest_neighbours_Å": {"Fe–Fe": 2.46, "Fe–Al": 2.51, "Zr–Al": 2.85}, "neighbours": {"Zr": "8 Al (2 at 2.85 and 6 at 2.93 Å) and 12 Fe (4 at 3.20 and 8 at 3.25 Å)", "Fe1": "4 Fe at 2.46 Å, 6 Al (4 at 2.58 and 2 at 2.59 Å) and 2 Zr at 3.20 Å [distorted icosahedron]", "Fe2": "4 Fe at 2.46 Å, 6 Al (2 at 2.51, 2 at 2.56 and 2 at 2.58 Å) and 2 Zr at 3.25 Å [icosahedron]", "Al1": "6 Fe (4 at 2.56 and 2 at 2.59 Å), 7 Al (1 at 2.80, 2 at 3.02 and 4 at 3.13 Å) and 1 Zr at 2.85 Å", "Al2": "6 Fe at 2.58 Å, 7 Al (1 at 2.65, 2 at 2.80 and 4 at 3.13 Å) and 1 Zr at 2.93 Å", "Al3": "6 Fe (4 at 2.51 and 2 at 2.58 Å), 5 Al (2 at 2.80, 2 at 3.02 and 1 at 3.18 Å) and 2 Zr at 2.93 Å"}, "lowest_mixture_of_other_formulas": [{"formula": "Fe2Al", "space_group": "P-3m1", "share_of_atoms": 0.462, "formation_energy_eV_per_atom": -0.227, "structure_is_from": "Alexandria"}, {"formula": "ZrFe5Al7", "space_group": "Imm2", "share_of_atoms": 0.4, "formation_energy_eV_per_atom": -0.363, "structure_is_by_analogy": true}, {"formula": "ZrAl2", "space_group": "P6_3/mmc", "share_of_atoms": 0.139, "formation_energy_eV_per_atom": -0.607, "structure_is_from": "the Materials Project"}], "energy_above_that_mixture_meV_per_atom": -13}, "run_times": {"relaxation_and_ground_state": ["r²SCAN single point, 2 runs (13 atoms): 11 s (48 k-points, spin-polarised) and 12 s (256 k-points, light settings) on 4 vCPUs (AMD EPYC).", "r²SCAN single point, 21 runs (spin-polarised): from 9 s (13 atoms, 256 k-points, light settings) to 1.9 min (52 atoms, 144 k-points) on 16 vCPUs (AMD EPYC), summing to 8.9 min.", "r²SCAN relaxation, 4 runs (spin-polarised): from 19 s (13 atoms, 256 k-points, 6 steps) to 95 s (52 atoms, 64 k-points, 5 steps) on 16 vCPUs (AMD EPYC), summing to 3.6 min.", "r²SCAN single point with band energies (13 atoms, 576 k-points, bands at 228 k-points, spin-polarised): 35 s on 16 vCPUs (AMD EPYC).", "Together these used 3.5 vCPU-hours."]}}